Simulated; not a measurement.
{"formula": "Pd7Ag5", "space_group": "Pmm2", "property": "Bader charges", "method": {"name": "r²SCAN, with Bader's analysis of the density", "program": "our DFT code", "known_error": "In our tests on over 100 crystals, our DFT code's and VASP's mean charges of an element differed by 0.01 e in the median, and by about 0.3 e at most, in perchlorates, where our DFT code's match a calculation with all the electrons."}, "notes": ["Sites are numbered by element in the order of the structure's list, and are given only where an element's atoms differ by 0.05 e or more.", "A Bader charge is not an oxidation state: in a salt it's usually smaller, and in an alloy it also counts how the atoms share the space.", "Our own script averages the atoms' charges, and gives any maximum of the density on a bond between two like atoms of a non-metal or metalloid to those atoms.", "Electrons between the atoms, as in an electride, count as an atom's unless the density has a maximum there."], "structure": {"cell": {"a": 2.807, "b": 8.414, "c": 8.023}, "sites": [["Pd", "1a", 0, 0, 0], ["Pd", "1a", 0, 0, 0.4858], ["Pd", "1d", 0.5, 0.5, 0.7354], ["Pd", "2g", 0, 0.3319, 0.4925], ["Pd", "2h", 0.5, 0.1666, 0.2446], ["Ag", "1d", 0.5, 0.5, 0.2475], ["Ag", "2g", 0, 0.3326, 0.9915], ["Ag", "2h", 0.5, 0.1642, 0.7402]], "relaxed_in": "r²SCAN", "starting_structure": "a calculated one from the Alexandria database"}, "values": {"mean_charges_e": {"Pd": -0.08, "Ag": 0.12}, "charges_of_unlike_sites_e": {"Pd1": -0.11, "Pd2": -0.07, "Pd3": -0.12, "Pd4": -0.08, "Pd5": -0.07}, "mean_basin_volumes_Å3": {"Pd": 15.9, "Ag": 15.6}}, "ground_state": {"method": "r²SCAN", "program": "our DFT code", "energy_above_hull_meV_per_atom": 10, "magnetic_order": "none"}, "run_times": {"this_property": ["Our DFT code, r²SCAN single point with Bader charges (12 atoms, 500 k-points): 29 s on 16 vCPUs (AMD EPYC)."]}}